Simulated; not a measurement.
{"material": "amorphous SiO₂/largely crystalline HfO₂ with an oxide layer of Sn, at 10.9×10¹⁴ cations/cm²", "family": "thinner and thicker dipole layers between amorphous silica and largely crystalline hafnia", "design": {"dopant": "Sn", "codopant": null, "share": 50, "cations": 12}, "added_cations_1e14_per_cm2": {"Sn": 10.88}, "method": "Learned potentials made this structure. NEP89 quenched the two films, and PET-MAD relaxed them, and then, with every mass set to 25 u, melted the middle of the stack at 5000 K, held it at 3200 K for 4.5 ps, cooled it to 1400 K in 9 ps and then to 100 K, and relaxed it. r²SCAN at 500 eV (PAW, Γ point, dipole correction) then relaxed it for up to 12 steps, towards 0.12 eV/Å. Atoms tagged 0 stayed where the potentials put them, and those tagged 2 moved as one body. The undoped stacks' and crystalline oxides' values were calculated beforehand in the DFT code, with the same PAW files. A threshold shift is the vacuum step of a blank, which is the same stack with a layer of HfO₂, less this stack's. The blank's layer has as many cations as this one. What HSE06 adds to the blank is taken from a blank with eight. No cell was tested for whether bonds still join the silica to the hafnia.", "check_against_measurements": "At this dose the method failed its check. With La, Al and Y, mean shifts from the blank were 0.37 V off, where predicting no shift gives 0.29, though the three came out in the measured order. From the stack with no layer, which wasn't the check's zero, they were 0.20 V off. The measured values were interpolated or scaled from other doses, and the other elements and quantities are unchecked at this one. No measured shift was compared for Sn.", "limits": "There is no silicon channel, gate metal or fixed charge, and the layer was put at the interface by hand. The potentials have no explicit long-range electrostatics. PET-MAD's energies favour large dipoles more than r²SCAN's do, so it probably exaggerates differences between layers. The slab's free faces can set its gap. The melt's height is fixed by an assumed volume for each oxide, which the added thickness mostly repeats.", "note": "This is one small glass. Its step scatters from glass to glass by 0.6 to 1.2 V, depending on the layer, so only the mean of many is a prediction. A state's shares are as the DFT code divides it among the atoms, and another division would give other shares.", "zero_of_the_shifts": "The blank only adds HfO₂ to HfO₂, which should shift nothing, yet its vacuum step lies 0.41 ± 0.05 V from that of the stack with no layer, for an unknown cause. So the zero of these shifts is unsure by about that much, and those from the blank were mostly more negative than the measured ones.", "threshold_shift_of_all_cells_V": {"mean": 0.073, "standard_error": 0.07, "cells": 122, "mean_from_the_stack_with_no_layer": 0.473}, "r2SCAN": {"vacuum_step_hafnia_less_silica_eV": -1.63, "slab_gap_eV": 1.936, "highest_filled_state_shares": {"O": 0.95, "Si": 0.0, "Hf": 0.05, "Sn": 0.0}, "lowest_empty_state_shares": {"O": 0.59, "Si": 0.01, "Hf": 0.02, "Sn": 0.38}, "threshold_shift_V": 0.484, "largest_force_left_eV_per_angstrom": 0.731, "dopants": {"Sn": {"effective_coordination_number": 5.11, "oxygen_bond_angstrom": 2.041, "share_of_its_oxygens_on_Si": 0.21, "share_of_its_oxygens_on_Hf": 0.56}}, "Si_O_Si_bridges": 44, "oxygens_on_one_Si": 8, "O_O_bonds": 0}, "structure_from_the_learned_potentials": {"cell_angstrom": [10.5, 10.5, 31.0], "elements": "O Si Si O O Si Si O O Si O O Si O O O O O Si O O O O O O O O O Si O O Si O O O Si Si O O O Si O O O Si O O Si O O Si Si Si O Si O O O O Si O O Si Si Si O Si Si O O O O O O Hf O Hf Hf O O O O Hf Hf O Hf O O O O O O Hf Hf O O Hf Hf O O Hf O O Hf Hf O O O O Hf Hf O O Hf O O Hf O O O O O Hf O O Hf O Hf O Hf O O O O Hf O O O Hf O O O O Hf O O O Sn Sn O O O O Sn Sn O Sn O O O Sn Sn O O O O O Sn O Sn O O O O Sn O Sn Sn O O", "tags": "011101000001011010001111010101010000000011110111101000111001010111011001112211222121221112221211221122122221111211211122121212111222221211221121111111111111111111111111111111111111", "positions_angstrom": [[0.079, 10.281, 7.837], [8.42, 3.551, 11.67], [7.16, 5.908, 10.756], [0.372, 10.35, 12.493], [1.404, 2.57, 7.633], [6.92, 3.626, 9.194], [5.028, 10.358, 7.201], [2.867, 2.865, 5.523], [10.083, 4.404, 7.857], [9.795, 4.608, 6.245], [2.537, 8.238, 8.605], [8.081, 3.001, 10.16], [1.362, 2.436, 6.012], [7.659, 8.437, 15.942], [2.941, 6.964, 17.881], [9.0, 10.304, 5.678], [7.26, 7.477, 10.658], [5.268, 10.115, 8.78], [1.043, 3.939, 8.433], [8.203, 4.44, 5.894], [8.738, 9.173, 9.466], [5.065, 8.025, 13.494], [1.84, 2.834, 12.87], [0.83, 9.27, 10.157], [4.459, 1.349, 6.898], [1.977, 1.079, 10.805], [0.972, 0.906, 5.621], [4.368, 9.021, 11.077], [0.024, 10.211, 6.199], [1.242, 5.279, 12.392], [4.045, 9.175, 6.668], [4.75, 4.477, 10.895], [6.815, 3.069, 7.677], [0.403, 8.743, 5.678], [2.076, 5.134, 8.038], [9.358, 0.05, 8.889], [3.682, 5.298, 8.26], [0.218, 3.483, 5.485], [10.279, 6.094, 5.795], [7.656, 1.917, 5.558], [3.894, 8.699, 12.597], [0.223, 7.713, 13.006], [8.357, 5.194, 11.592], [1.103, 3.762, 10.102], [0.621, 7.326, 6.418], [3.857, 5.354, 9.86], [8.212, 6.874, 18.212], [5.262, 10.198, 10.384], [6.776, 10.06, 10.905], [2.228, 7.192, 6.208], [9.966, 9.168, 13.173], [4.264, 2.882, 6.369], [7.805, 0.562, 6.423], [8.265, 0.832, 7.968], [0.675, 0.173, 10.934], [5.525, 3.392, 9.977], [7.132, 5.258, 9.249], [6.435, 10.212, 6.419], [4.238, 3.925, 7.626], [1.291, 6.891, 12.082], [4.31, 6.599, 7.506], [1.027, 6.848, 10.47], [3.308, 7.849, 7.216], [0.933, 3.804, 11.751], [1.101, 7.947, 9.276], [9.925, 0.89, 10.154], [7.058, 3.302, 6.106], [7.895, 8.928, 10.83], [1.835, 8.909, 19.465], [5.545, 3.432, 5.489], [0.199, 7.421, 8.003], [2.781, 2.045, 15.61], [1.943, 5.44, 19.856], [8.163, 3.422, 18.061], [4.189, 3.677, 23.99], [0.307, 3.679, 25.464], [8.485, 0.163, 19.464], [0.41, 8.957, 21.329], [5.604, 5.432, 23.507], [3.074, 5.426, 23.702], [2.748, 0.175, 25.512], [9.775, 5.314, 19.901], [6.852, 1.926, 25.09], [3.189, 3.785, 20.091], [8.326, 5.427, 23.702], [6.853, 8.925, 25.09], [9.671, 7.113, 21.862], [5.087, 4.336, 14.749], [7.31, 4.968, 20.574], [7.998, 7.175, 25.514], [5.558, 3.68, 25.462], [5.601, 1.929, 23.504], [6.12, 2.192, 18.354], [1.604, 8.924, 25.091], [2.392, 5.201, 15.169], [10.333, 5.141, 16.725], [1.603, 5.425, 25.092], [4.19, 7.177, 23.991], [4.579, 2.008, 13.748], [4.336, 8.901, 19.728], [1.603, 1.926, 25.09], [0.307, 0.179, 25.463], [7.342, 2.95, 12.714], [9.44, 3.676, 23.99], [9.439, 7.178, 23.99], [0.306, 7.181, 25.466], [0.352, 1.93, 23.506], [1.727, 3.612, 21.541], [4.397, 5.589, 19.839], [3.094, 7.182, 20.099], [5.598, 5.511, 21.412], [3.076, 8.926, 23.702], [2.568, 3.929, 17.87], [9.213, 3.523, 16.469], [7.998, 0.175, 25.512], [9.484, 8.756, 19.865], [0.57, 1.836, 21.374], [7.241, 2.02, 20.022], [2.748, 7.173, 25.514], [3.075, 1.928, 23.701], [5.572, 2.016, 16.209], [8.325, 8.927, 23.702], [3.26, 0.194, 20.062], [2.749, 3.676, 25.515], [0.102, 2.189, 16.833], [9.439, 0.177, 23.989], [9.72, 0.153, 21.822], [8.598, 3.502, 20.078], [7.523, 4.416, 15.518], [4.188, 0.177, 23.989], [5.556, 0.181, 25.463], [0.354, 5.431, 23.507], [8.325, 1.928, 23.7], [5.556, 7.18, 25.465], [8.451, 6.885, 20.204], [0.353, 8.93, 23.506], [2.7, 0.255, 17.789], [1.645, 7.274, 21.524], [6.854, 5.425, 25.091], [5.604, 8.93, 23.507], [6.773, 7.31, 21.232], [9.689, 3.57, 21.836], [7.999, 3.675, 25.514], [0.614, 5.394, 21.407], [2.709, 7.593, 12.456], [1.96, 1.994, 19.637], [1.726, 0.121, 21.401], [1.897, 2.079, 17.521], [8.142, 0.005, 15.922], [4.362, 0.024, 21.775], [4.41, 3.856, 21.741], [4.793, 1.129, 10.877], [9.952, 3.247, 12.102], [5.623, 8.973, 21.387], [4.284, 0.663, 15.287], [7.069, 9.888, 20.464], [5.881, 5.082, 16.472], [6.186, 10.298, 14.979], [4.338, 7.235, 21.847], [3.884, 9.276, 16.01], [3.375, 1.523, 12.095], [3.219, 3.701, 14.238], [5.796, 5.518, 11.554], [9.812, 1.782, 19.777], [9.593, 9.594, 14.682], [8.26, 1.916, 15.281], [0.786, 7.681, 16.692], [6.546, 2.822, 14.494], [3.904, 3.728, 12.044], [1.736, 5.586, 16.997], [3.479, 10.196, 13.274], [5.307, 6.891, 16.505], [5.539, 4.079, 18.043], [7.27, 0.568, 17.781], [5.699, 8.361, 15.311], [4.415, 1.84, 19.34], [2.334, 8.826, 17.423], [9.319, 7.941, 17.052], [8.659, 9.008, 12.233], [9.419, 9.894, 17.471]]}, "structure_after_r2SCAN": {"cell_angstrom": [10.5, 10.5, 31.0], "elements": "O Si Si O O Si Si O O Si O O Si O O O O O Si O O O O O O O O O Si O O Si O O O Si Si O O O Si O O O Si O O Si O O Si Si Si O Si O O O O Si O O Si Si Si O Si Si O O O O O O Hf O Hf Hf O O O O Hf Hf O Hf O O O O O O Hf Hf O O Hf Hf O O Hf O O Hf Hf O O O O Hf Hf O O Hf O O Hf O O O O O Hf O O Hf O Hf O Hf O O O O Hf O O O Hf O O O O Hf O O O Sn Sn O O O O Sn Sn O Sn O O O Sn Sn O O O O O Sn O Sn O O O O Sn O Sn Sn O O", "tags": "011101000001011010001111010101010000000011110111101000111001010111011001112211222121221112221211221122122221111211211122121212111222221211221121111111111111111111111111111111111111", "positions_angstrom": [[0.079, 10.281, 7.837], [8.445, 3.467, 11.588], [7.231, 5.878, 10.762], [0.559, 10.303, 12.455], [1.404, 2.57, 7.633], [6.945, 3.636, 9.173], [5.028, 10.358, 7.201], [2.867, 2.865, 5.523], [10.083, 4.404, 7.857], [9.795, 4.608, 6.245], [2.537, 8.238, 8.605], [8.143, 2.975, 10.054], [1.362, 2.436, 6.012], [7.72, 8.132, 15.637], [2.943, 6.615, 17.434], [9.0, 10.304, 5.678], [7.396, 7.437, 10.732], [5.268, 10.115, 8.78], [1.043, 3.939, 8.433], [8.203, 4.44, 5.894], [8.67, 9.19, 9.416], [5.1, 7.84, 13.228], [1.873, 2.731, 12.722], [0.752, 9.172, 10.153], [4.459, 1.349, 6.898], [2.039, 0.96, 10.596], [0.972, 0.906, 5.621], [4.3, 8.949, 10.921], [0.024, 10.211, 6.199], [1.183, 5.194, 12.355], [4.045, 9.175, 6.668], [4.794, 4.505, 10.888], [6.815, 3.069, 7.677], [0.403, 8.743, 5.678], [2.076, 5.134, 8.038], [9.358, 0.05, 8.889], [3.682, 5.298, 8.26], [0.218, 3.483, 5.485], [10.279, 6.094, 5.795], [7.656, 1.917, 5.558], [3.89, 8.548, 12.43], [0.215, 7.648, 12.892], [8.411, 5.11, 11.568], [1.107, 3.703, 10.076], [0.621, 7.326, 6.418], [3.884, 5.365, 9.857], [7.882, 6.218, 17.65], [5.247, 10.146, 10.36], [6.716, 9.969, 10.965], [2.228, 7.192, 6.208], [10.074, 9.147, 13.071], [4.264, 2.882, 6.369], [7.805, 0.562, 6.423], [8.265, 0.832, 7.968], [0.72, 0.109, 10.87], [5.566, 3.404, 9.987], [7.164, 5.264, 9.243], [6.435, 10.212, 6.419], [4.238, 3.925, 7.626], [1.272, 6.783, 12.009], [4.31, 6.599, 7.506], [1.053, 6.742, 10.398], [3.308, 7.849, 7.216], [0.923, 3.724, 11.711], [1.111, 7.889, 9.26], [9.938, 0.846, 10.174], [7.058, 3.302, 6.106], [7.911, 8.931, 10.816], [1.694, 8.444, 19.039], [5.545, 3.432, 5.489], [0.199, 7.421, 8.003], [2.755, 1.656, 15.245], [1.687, 5.018, 19.134], [8.118, 2.903, 17.62], [4.043, 3.144, 23.452], [0.161, 3.146, 24.927], [8.326, -0.206, 19.093], [0.294, 8.404, 20.758], [5.458, 4.898, 22.97], [2.928, 4.893, 23.164], [2.602, -0.358, 24.975], [9.58, 4.799, 19.409], [6.706, 1.392, 24.553], [3.11, 3.22, 19.597], [8.18, 4.894, 23.165], [6.707, 8.392, 24.553], [9.496, 6.619, 21.322], [5.19, 4.177, 14.762], [7.148, 4.432, 20.134], [7.852, 6.642, 24.976], [5.411, 3.146, 24.925], [5.455, 1.396, 22.967], [5.968, 1.828, 17.922], [1.457, 8.391, 24.554], [2.298, 4.9, 15.016], [10.367, 4.633, 16.594], [1.457, 4.892, 24.555], [4.044, 6.644, 23.454], [4.609, 1.876, 13.525], [4.206, 8.411, 19.232], [1.457, 1.393, 24.553], [0.161, -0.354, 24.926], [7.307, 2.848, 12.534], [9.294, 3.143, 23.453], [9.293, 6.645, 23.453], [0.16, 6.648, 24.929], [0.206, 1.397, 22.969], [1.606, 3.178, 20.987], [4.166, 5.05, 19.375], [2.97, 6.712, 19.602], [5.422, 4.976, 20.919], [2.929, 8.392, 23.165], [2.639, 3.351, 17.459], [9.254, 3.116, 16.084], [7.852, -0.358, 24.975], [9.426, 7.922, 19.147], [0.468, 1.351, 20.86], [7.122, 1.497, 19.626], [2.602, 6.64, 24.977], [2.928, 1.395, 23.164], [5.476, 1.687, 15.918], [8.179, 8.394, 23.165], [3.113, -0.293, 19.617], [2.603, 3.142, 24.978], [0.035, 1.655, 16.378], [9.293, -0.356, 23.452], [9.538, -0.438, 21.126], [8.468, 3.003, 19.619], [7.711, 4.222, 15.194], [4.042, -0.356, 23.452], [5.41, -0.352, 24.925], [0.208, 4.898, 22.97], [8.179, 1.394, 23.163], [5.41, 6.647, 24.928], [8.224, 6.296, 19.743], [0.207, 8.397, 22.969], [2.576, -0.22, 17.419], [1.506, 6.718, 21.015], [6.708, 4.892, 24.554], [5.458, 8.396, 22.97], [6.598, 6.743, 20.806], [9.589, 3.07, 21.338], [7.853, 3.142, 24.977], [0.465, 4.899, 20.853], [2.698, 7.462, 12.374], [1.815, 1.464, 19.197], [1.583, -0.396, 20.964], [1.82, 1.587, 17.049], [8.114, -0.276, 15.638], [4.265, -0.482, 21.26], [4.302, 3.289, 21.237], [4.817, 1.106, 10.811], [9.957, 3.133, 12.065], [5.499, 8.447, 20.872], [4.284, 0.342, 14.916], [7.021, 9.182, 19.932], [6.42, 5.052, 16.459], [6.174, 9.986, 14.698], [4.187, 6.728, 21.323], [3.838, 8.935, 15.65], [3.343, 1.486, 11.936], [3.369, 3.568, 14.136], [5.851, 5.528, 11.546], [9.719, 1.373, 19.297], [9.725, 9.548, 14.575], [8.147, 1.619, 14.962], [0.6, 7.332, 16.435], [6.51, 2.688, 14.304], [3.924, 3.766, 12.021], [1.721, 5.1, 16.909], [3.495, 10.057, 13.099], [5.291, 6.608, 16.229], [5.682, 3.778, 17.716], [7.085, 0.17, 17.409], [5.719, 8.066, 15.064], [4.258, 1.474, 18.929], [2.249, 8.396, 16.929], [9.203, 7.647, 16.994], [8.755, 9.154, 12.151], [9.293, 9.63, 17.282]]}, "run_times": ["melt and quench of 2 cells with the learned potential PET-MAD, 64 runs (180 atoms): 2,368 to 6,278 s each on 4 vCPUs (AMD EPYC, Intel Xeon).", "r²SCAN relaxation, 126 runs (180 atoms): 95 to 953 s each on 16 vCPUs (AMD EPYC, Intel Xeon).", "HSE06 single point, 4 runs (180 atoms): 495 to 912 s each on 16 vCPUs (AMD EPYC, Intel Xeon)."]}